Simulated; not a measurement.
{"material": "amorphous La₅₉Ti₄₁ oxide", "nominal_atomic_percent": {"La": 21.81, "O": 63.03, "Ti": 15.16}, "how_its_cells_were_made": "The learned potential PET-MAD-S 1.6 cooled 6 melts of about 100 atoms (starting temperature 3800 to 4000 K) at 83 to 87 K/ps, with its pressure corrected to DFT's, to 45% of their starting temperature, and then to 300 K in a few ps. VASP, in r²SCAN+rVV10 without spin, then relaxed each glass's atoms and volume at 0 K. Springs kept the hot anions from pairing. So fast a quench leaves more disorder than a real glass has, and the composition may really crystallise or unmix.", "cell": "Number 3 of 6. One cell's values scatter about the glass's.", "atoms_in_the_cell": {"La": 22, "O": 65, "Ti": 16}, "structure": {"method": "A learned potential's quench, last relaxed in r²SCAN+rVV10 by our DFT code.", "cubic_cell_side_angstrom": 11.408, "positions_angstrom": {"La": [[10.76, 3.6, 8.91], [4.78, 5.85, 6.05], [0.82, 6.44, 5.93], [6.84, 9.83, 7.64], [4.77, 4.04, 0.31], [7.73, 2.11, 10.58], [3.0, 3.09, 8.82], [6.76, 4.19, 3.16], [3.78, 9.21, 4.98], [1.01, 11.15, 3.45], [6.78, 10.74, 2.39], [1.18, 2.68, 1.0], [2.71, 8.35, 8.7], [0.62, 0.03, 9.98], [6.22, 1.45, 5.6], [4.62, 11.34, 10.42], [8.54, 4.55, 6.37], [2.52, 5.97, 2.74], [10.54, 7.68, 1.35], [10.0, 7.69, 8.93], [5.86, 7.55, 10.55], [2.93, 2.9, 4.71]], "O": [[3.37, 1.89, 0.3], [4.32, 8.01, 1.13], [1.59, 7.31, 1.04], [1.28, 2.97, 7.03], [9.9, 9.7, 11.18], [8.08, 2.52, 4.4], [9.85, 0.38, 3.13], [2.54, 5.09, 5.08], [7.14, 3.71, 0.92], [5.56, 0.65, 0.98], [11.34, 0.63, 0.81], [1.06, 4.14, 2.84], [9.34, 9.46, 2.58], [1.31, 9.12, 4.91], [4.21, 7.28, 3.92], [0.31, 8.4, 7.37], [4.53, 4.65, 8.09], [7.75, 3.37, 8.26], [0.54, 9.65, 1.61], [7.76, 0.58, 7.18], [6.66, 5.29, 10.29], [10.3, 5.68, 7.47], [6.76, 9.44, 0.38], [6.83, 6.57, 1.25], [4.81, 5.43, 2.3], [0.91, 2.24, 10.04], [10.16, 3.0, 2.31], [1.34, 4.87, 9.41], [9.22, 6.73, 10.98], [6.45, 8.55, 3.28], [0.17, 1.92, 4.51], [4.66, 2.96, 2.5], [2.98, 9.91, 2.61], [2.43, 4.75, 0.53], [0.2, 0.16, 7.6], [8.89, 8.46, 5.25], [0.09, 6.51, 3.49], [10.19, 4.26, 4.67], [8.42, 0.17, 0.68], [9.72, 1.2, 9.42], [2.42, 10.02, 7.12], [2.38, 1.46, 2.76], [2.98, 0.64, 8.83], [7.19, 6.05, 4.64], [4.89, 9.24, 9.14], [9.42, 5.51, 1.89], [3.51, 6.59, 10.14], [2.98, 7.33, 6.65], [3.97, 2.05, 6.73], [5.98, 8.23, 6.03], [10.66, 10.77, 5.42], [5.49, 2.77, 9.82], [4.9, 10.95, 6.54], [7.73, 8.59, 9.5], [2.04, 0.59, 5.61], [6.85, 5.73, 7.48], [9.31, 4.0, 10.75], [6.99, 11.26, 9.74], [10.07, 2.17, 6.84], [2.54, 10.01, 10.97], [5.02, 0.5, 3.64], [7.67, 10.82, 4.65], [0.72, 7.46, 10.02], [5.42, 3.69, 5.07], [9.39, 10.07, 8.16]], "Ti": [[9.27, 10.11, 4.38], [9.83, 2.18, 3.81], [6.3, 4.44, 8.7], [8.01, 10.04, 10.67], [5.42, 7.21, 2.29], [10.77, 4.83, 3.09], [8.36, 5.26, 0.29], [0.68, 9.89, 6.45], [9.47, 0.44, 7.79], [7.23, 7.84, 4.78], [1.88, 6.08, 10.68], [2.29, 9.1, 1.14], [4.17, 1.32, 2.09], [10.01, 10.92, 1.29], [0.35, 1.62, 6.33], [3.33, 0.36, 7.03]]}}, "density": {"method": "The volume that VASP's r²SCAN+rVV10 gave after the learned potential's quench.", "known_error": "It was 4% from the measured density (root mean square) in 45 oxide glasses and dense films.", "g_per_cm3": 5.44}, "thermal_conductivity": {"method": "Calculated by the harmonic theory of Allen and Feldman, in r²SCAN+rVV10 without spin, by our plane-wave PAW DFT code. That relaxed the cell's atoms again at its volume, to 0.003 eV/Å, and found its force constants by perturbation theory, at 500 eV and Γ. They were interpolated to 4×4×4 wavevectors, with the long-ranged forces of the Born charges. A mode's diffusivity sums its couplings to the others by the heat flux, and we gave that sum's delta function a Gaussian's standard deviation of 0.94 meV, which is four spacings of the lower half of the modes. The modes have Bose–Einstein statistics, and the structure is frozen at every temperature. Anharmonicity, the long free paths of sound waves, any electrons' heat and a film's interfaces are left out.", "known_error": "It usually reads low, and it failed its check on films. For about 55 bulk oxide glasses at room temperature, it gave a median 0.8 of the measured value, and 0.65 to 1.1 for eight in ten. About a quarter of those were measured as diffusivities, which we multiplied by our own heat capacities. For 19 oxide and nitride films the median was 0.8 too, but that range was 0.5 to 1.6, and it predicted the changes between one laboratory's films no better than assuming none. In–Zn and In–Ga–Zn oxides read 0.45 to 0.75, and no oxide of Hf or Zr could be checked. Other temperatures are nearly unchecked, and the cold values can be much lower still, as Si₃N₄'s was at 100 K.", "cautions": ["Some of these results are doubtful; see the notes after them."], "at_300_k_w_per_m_k": 0.788, "along_x_y_and_z_at_300_k_w_per_m_k": [0.785, 0.783, 0.796], "by_temperature_w_per_m_k": {"100 K": 0.41, "150 K": 0.558, "200 K": 0.663, "250 K": 0.737, "300 K": 0.788, "400 K": 0.851, "500 K": 0.886, "600 K": 0.907}, "notes_on_the_results": {"cautions": ["In this cell, some interpolated modes away from Γ are imaginary, and are left out."]}}, "dielectric_response": {"method": "Perturbation theory in r²SCAN+rVV10 by our DFT code, on a shifted 2×2×2 mesh, with the ions' part from the harmonic modes at Γ. One soft mode can dominate that part in a cell.", "known_error": "These weren't themselves checked against measurements. In 356 oxide cells both constants were a median 2% above those of a method in VASP, whose static constant erred by about 25% against measured oxides. That one was 1.6 to 1.8 times too high for five of nine films with much La or Zr, and only 0.4 to 0.6 of the four highest measured constants, those of Nb₂O₅, SrTa₂O₆, LaLuO₃ and a bismuth borate.", "electronic_dielectric_constant": 4.48, "static_dielectric_constant": 33.2, "mean_born_charges_e": {"La": 4.25, "O": -2.51, "Ti": 4.37}}, "run_times": ["r²SCAN+rVV10 relaxation, perturbation theory with a field and Allen–Feldman sums in our DFT code (103 atoms): 637 s on 16 vCPUs (AMD EPYC)."]}